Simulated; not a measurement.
{"formula": "Ho2UN4", "space_group": "Pbam", "property": "refractive index and optical absorption", "method": {"name": "r²SCAN by independent particles, moved to HSE06's gap, without excitons, local fields, phonons or spin–orbit coupling", "program": "our DFT code", "known_error": "We have no test with 4f electrons held in the core, and in our tests on 54 other crystals with direct gaps over 1.2 eV, it missed the refractive index measured below the gap by 3% on average."}, "notes": ["The onsets share the error of HSE06's gap. In our three tests on gaps that end in an empty f level, HSE06 without spin–orbit coupling lay 0 to 1.1 eV above the measured optical gap.", "Coordinates of k are in the reciprocal axes of the conventional cell.", "The remaining notes are on the crystal's structure and ground state.", "Ho is calculated as trivalent, with its 4f electrons held in the core, so their moment and levels are left out. Its PAW file is pslibrary's, regenerated with an added f projector that was set by agreement with VASP.", "In our tests against measurement, r²SCAN bound U₂N₃ too strongly, by 0.12 to 0.15 eV per atom, though it had UN's formation energy right.", "The gap in r²SCAN is typically 20 to 30% too narrow, by our tests.", "With spin–orbit coupling a gap in r²SCAN is usually too narrow, so it needn't be nearer the real one than the gap without.", "The ground state's values with spin–orbit coupling are our DFT code's without it, plus the changes that VASP finds in r²SCAN, since our DFT code can't add it with our PAW files that hold 4f electrons in the core."], "caution": "Some of these results are doubtful; see the notes after them.", "structure": {"cell": {"a": 5.758, "b": 9.626, "c": 3.517}, "sites": [["Ho", "4g", 0.0647, 0.3226, 0], ["U", "2b", 0, 0, 0.5], ["N", "4g", 0.2338, 0.0435, 0], ["N", "4h", 0.146, 0.8042, 0.5]], "relaxed_in": "r²SCAN", "starting_structure": "a calculated one from the Alexandria database"}, "values": {"refractive_index_at_long_wavelengths": 2.73, "electronic_permittivity": 7.47, "refractive_index_at_589_nm": 2.93, "refractive_index_at_589_nm_by_polarisation": {"along a": 2.93, "along b": 2.97, "along c": 2.88}, "birefringence_at_long_wavelengths": 0.075, "birefringence_at_589_nm": 0.092, "abbe_number": null, "onset_of_direct_absorption_at_1_per_μm_eV": 2.82, "onset_above_band_gap_eV": 0.5, "onset_of_direct_absorption_at_10_per_μm_eV": 2.96, "direct_absorption_at_589_nm_per_μm": 0, "efficiency_of_an_ideal_solar_cell_0.5_μm_thick_by_direct_absorption_percent": 5.5}, "ground_state": {"method": "r²SCAN", "program": "our DFT code", "energy_above_hull_meV_per_atom": 0, "magnetic_order_without_4f_moments": "none"}, "notes_on_the_results": {"notes": ["Every transition is moved up by 1.13 eV, which makes the least direct gap 2.77 eV, as in HSE06. The band gap in HSE06 is 2.32 eV, and without phonons nothing is absorbed between the two.", "The transition across r²SCAN's least direct gap, at the zone-boundary point k = (0, 0, 0.5), is forbidden or nearly so: its Kane energy 2|p|²/m is under 0.01 eV. The first transition at that point whose mean Kane energy is 1 eV or more lies 1.09 eV higher.", "The polarisations' onsets lie close together: their spread, from where one reaches 1 per μm to where all do, is 0.04 eV.", "Up to 10 eV, the mean ε₂, smoothed by 0.1 eV, has a peak of 8.5 at 4.8 eV.", "The mean index rises by 0.2034 from 656 to 486 nm, for an Abbe number of 9.5, which doesn't count, since with phonons the crystal would absorb some of that light across its indirect gap.", "Sunlight (AM1.5G) offers 8.7 mA/cm² above the band gap of 2.32 eV, of which a film 500 nm thick on a mirror, with no reflection at its front, absorbs 3.0 by direct transitions. With only the radiative loss of a perfect absorber with that gap, a film's efficiency would be 5.5%. With so indirect a gap a real film also absorbs with a phonon's help, as silicon does, and could be far more efficient.", "With an empty 5f shell, the real absorption can begin far under HSE06's gap. UO₃'s begins about 1 eV under it (Wei et al., Chem. Sci. 16, 6744, 2025), and uranyl salts absorb from 2.5 eV (Skrodzki et al., Sci. Rep. 8, 11629, 2018), though our HSE06 gives UO₂F₂ a gap of 5.0 eV. If p, d or f levels of uranium form a band edge, spin–orbit coupling mixes them, which can brighten a weak or forbidden transition, though not one that parity forbids. The 4f electrons of Ho are held in the core, so every transition from or to them is missing, and the real crystal can absorb light below these onsets. r²SCAN misplaces the f levels of uranium, so the transitions from or to them are unreliable.", "Spin–orbit coupling, which is left out, narrows the least direct gap by an estimated 0.41 eV, and may move the onsets by as much. A solar cell's efficiency could be far from this one.", "The remaining notes are on the crystal's structure and ground state.", "The ground state's band edges weren't searched for again with spin–orbit coupling, so its gap with that may be too wide."]}, "run_times": {"this_property": ["Our DFT code, HSE06 single point with band energies (14 atoms, 96 k-points, bands at 6 k-points): 3.0 min on 16 vCPUs (AMD EPYC).", "Our DFT code, r²SCAN single point with independent-particle optics (14 atoms, 108 k-points, 143 bands, k·p interpolation between the k-points): 1.9 min on 4 vCPUs (Intel Xeon).", "Our DFT code, r²SCAN single point with independent-particle optics (14 atoms, 108 k-points, 1 k-point for the optics, 65 empty bands): 27 s on 4 vCPUs (Intel Xeon).", "Together these used 57 vCPU-minutes."]}}